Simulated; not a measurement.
{"formula": "MgVO(AsO4)", "space_group": "P2_12_12_1", "property": "Bader charges", "method": {"name": "r²SCAN, with Bader's analysis of the density", "program": "our DFT code", "known_error": "In our tests on over 100 crystals, our DFT code's and VASP's mean charges of an element differed by 0.01 e in the median, and by about 0.3 e at most, in perchlorates, where our DFT code's match a calculation with all the electrons."}, "notes": ["A Bader charge is not an oxidation state: in a salt it's usually smaller, and in an alloy it also counts how the atoms share the space.", "Our own script averages the atoms' charges, and gives any maximum of the density on a bond between two like atoms of a non-metal or metalloid to those atoms.", "The remaining notes are on the crystal's structure and ground state.", "r²SCAN can choose the wrong magnetic order, or give one to a crystal that really has none."], "caution": "The crystal's structure or ground state is in some doubt; see the notes after the results.", "structure": {"cell": {"a": 6.031, "b": 8.139, "c": 8.254}, "sites": [["Mg", "4a", 0.1242, 0.162, 0.3217], ["V", "4a", 0.2417, 0.7566, 0.4915], ["As", "4a", -0.0014, 0.076, 0.6909], ["O", "4a", -0.0009, 0.1507, 0.1058], ["O", "4a", 0.011, 0.3824, 0.8862], ["O", "4a", 0.0256, 0.2109, 0.5403], ["O", "4a", 0.2381, 0.6257, 0.7112], ["O", "4a", 0.2207, 0.0649, 0.8196]], "relaxed_in": "r²SCAN", "starting_structure": "a calculated one from the Materials Project"}, "values": {"mean_charges_e": {"Mg": 1.77, "V": 1.94, "As": 2.84, "O": -1.31}, "mean_basin_volumes_Å3": {"Mg": 5.6, "V": 8.2, "As": 7.6, "O": 16.0}}, "ground_state": {"method": "r²SCAN", "program": "our DFT code", "energy_above_hull_meV_per_atom": 167, "magnetic_order": "antiferromagnetic"}, "notes_on_the_results": {"notes": ["The remaining notes are on the crystal's structure and ground state.", "In its magnetic order, a distortion shifts atoms by up to 0.03 Å, which is averaged out in the structure that is given.", "Without a U, the gap in r²SCAN of a compound with moments on an open d shell can be several times too narrow."]}, "run_times": {"this_property": ["Our DFT code, r²SCAN single point with Bader charges (64 atoms, 54 k-points, spin-polarised): 7.4 min on 16 vCPUs (Intel Xeon)."]}}